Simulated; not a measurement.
{"formula": "Sc4Pt3Sn", "space_group": "R-3m", "property": "Mössbauer parameters", "of": {"nucleus": "119Sn"}, "method": {"name": "r²SCAN", "program": "dft", "known_error": "In our tests its isomer shifts missed 27 measured ones by 0.12 mm/s on average, and its splittings were typically a quarter off, and too large for tin(II)."}, "notes": ["The parameters are for atoms at rest. Velocities are for the γ ray of 23.87 keV. The splitting has the sign of eQVzz, for the excited level's tabulated quadrupole moment Q of −132 mb (Stone, IAEA, INDC(NDS)-0833, 2021).", "The isomer shift is against CaSnO₃ or SnO₂, from the density at the nucleus by a straight line that is fitted to the measured shifts of 27 sites. How well it ranks similar crystals hasn't been tested.", "Spin–orbit coupling is left out, which can move the gradients at and beside Pt and Sn. In our tests it moved some heavy elements' by next to nothing, and Bi's in Bi₂Se₃ by over half."], "structure": {"cell": {"a": 4.732, "c": 23.292}, "sites": [["Sc", "6c", 0, 0, 0.1172], ["Sc", "6c", 0, 0, 0.3695], ["Pt", "3a", 0, 0, 0], ["Pt", "6c", 0, 0, 0.2399], ["Sn", "3b", 0, 0, 0.5]], "relaxed_in": "r²SCAN", "starting_structure": "a calculated one from the Alexandria database"}, "values": {"sites": {"Sn": {"isomer_shift_mm_per_s": 1.85, "quadrupole_splitting_mm_per_s": 0.39, "Vzz_1e21_V_per_m2": -4.68, "asymmetry": 0, "Vzz_axis": "along c (towards a neighbouring Sc)"}}}, "ground_state": {"method": "r²SCAN", "program": "dft", "energy_above_hull_meV_per_atom": 68, "magnetic_order": "none"}, "notes_on_the_results": {"notes": ["By Löwdin's projections, Sn's valence shell holds 1.43 s and 3.35 p electrons, of which the p orbital along the axis of Vzz holds 1.15 electrons, and the two across it 1.10 each on average. These counts move charge from anions to cations, so they compare only between sites with like neighbours, and to about 0.03 electron. In our tests an imbalance of under 0.2 electron followed the gradient poorly. In a few test crystals an s electron was worth about +3.6 mm/s of shift, and a p electron −0.4."]}, "run_times": {"this_property": ["r²SCAN single point with electric field gradients, 2 runs (8 atoms): 8 s (1,372 k-points) and 16 s (2,916 k-points) on 16 vCPUs (AMD EPYC).", "r²SCAN single point (8 atoms, 784 k-points): 24 s on 4 vCPUs (AMD EPYC).", "Together these used 8.0 vCPU-minutes."]}}